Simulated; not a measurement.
{"series": "Adatoms on monolayer SnS", "what_changes": "what is put in", "about": "These values are gathered from the members' own records, and the series may have further members that aren't given here. A pair of members is compared in the methods that have both. The methods disagree on it if two put it in opposite orders, each by more than any stated margin, and it's otherwise too close to tell if one is within that margin. Signs are counted likewise. A percentage is null where the mean size is within the margin. Agreement between methods doesn't show that they're right.", "quantities": [{"quantity": "the neutral defect's formation energy, with every element from its own phase, in eV", "methods_and_checks": ["Plane-wave DFT, of single defects or pairs in free-standing monolayers, in cells of 72 to 252 sites at Γ, with no spin–orbit coupling. Each charge's lowest shape and spin was searched for, and charged cells are corrected to a lone defect. HSE06, r²SCAN+rVV10 and rev-vdW-DF2 are relaxed on their own lattices. The screened hybrid, whose exact exchange follows the sheet's screening, is a single point on HSE06's structure. X_Y is X on a site of Y, v a vacancy, ad an adatom and i an interstitial. The levels missed their lab check, by about 15% of the gap against 12 that were measured on substrates, and ordered those no better than chance. HSE06's type of doping was right in 24 of 26 cases. No formation energy was checked against a measurement."], "members": [{"member": "H_ad", "HSE06": 1.41, "r²SCAN+rVV10": 1.29, "rev-vdW-DF2": 1.28}, {"member": "C_ad", "note": "At the charge 0 the same atoms were 0.3 eV lower as another defect, in HSE06, which isn't counted.", "HSE06": 4.15, "r²SCAN+rVV10": 4.02, "rev-vdW-DF2": 3.92}, {"member": "N_ad", "HSE06": 2.6, "r²SCAN+rVV10": 2.25, "rev-vdW-DF2": 2.12}, {"member": "O_ad", "note": "In HSE06 the neutral adatom has moved one of the sheet's atoms 2.1 Å off its site, so this isn't a plain adatom's value.", "r²SCAN+rVV10": -1.14, "rev-vdW-DF2": -0.9}, {"member": "F_ad", "HSE06": -2.14, "r²SCAN+rVV10": -2.39, "rev-vdW-DF2": -2.32}, {"member": "Na_ad", "note": "A carrier spreads over the cell, so this value depends on the cell's size. In r²SCAN+rVV10 it moves by +0.03 eV from Γ to the zone's boundary. At the charge 0, r²SCAN+rVV10 has another shape or spin than HSE06, and rev-vdW-DF2 starts from that.", "HSE06": 0.4, "r²SCAN+rVV10": 0.23, "rev-vdW-DF2": 0.17}, {"member": "Al_ad", "HSE06": 1.84, "r²SCAN+rVV10": 1.92, "rev-vdW-DF2": 1.63}, {"member": "S_ad", "HSE06": 0.28, "r²SCAN+rVV10": 0.27, "rev-vdW-DF2": 0.5}, {"member": "Cl_ad", "HSE06": -0.66, "r²SCAN+rVV10": -0.97, "rev-vdW-DF2": -0.9}, {"member": "K_ad", "note": "A carrier spreads over the cell, so this value depends on the cell's size. In r²SCAN+rVV10 it moves by +0.06 eV from Γ to the zone's boundary. At the charge 0, r²SCAN+rVV10 has another shape or spin than HSE06, and rev-vdW-DF2 starts from that.", "HSE06": -0.05, "r²SCAN+rVV10": -0.24, "rev-vdW-DF2": -0.27}, {"member": "Ti_ad", "note": "At the charge 0 the same atoms were 1.2 eV lower as another defect, in HSE06, which isn't counted. The defect bends or strains the whole cell, so its energies depend on the cell's size, and a substrate would change them.", "HSE06": 1.55, "r²SCAN+rVV10": 2.08, "rev-vdW-DF2": 2.26}, {"member": "Ni_ad", "note": "Its reservoir is a metal that HSE06 suits poorly. At the charge 0 the same atoms were 0.2 eV lower as another defect, in HSE06, which isn't counted.", "HSE06": 1.06, "r²SCAN+rVV10": 1.38, "rev-vdW-DF2": 1.13}, {"member": "Cu_ad", "note": "In HSE06 the neutral adatom has moved one of the sheet's atoms 1.2 Å off its site, so this isn't a plain adatom's value. In rev-vdW-DF2 a carrier spreads over the cell, unlike in HSE06. At the charge 0 the same atoms were 0.3 eV lower as another defect, in HSE06, which isn't counted.", "HSE06": 1.47, "r²SCAN+rVV10": 1.81, "rev-vdW-DF2": 1.75}, {"member": "Pd_ad", "note": "Its reservoir is a metal that HSE06 suits poorly.", "HSE06": 0.45, "r²SCAN+rVV10": 0.97, "rev-vdW-DF2": 0.83}, {"member": "In_ad", "r²SCAN+rVV10": 1.26, "rev-vdW-DF2": 1.13}, {"member": "Sn_ad", "HSE06": 1.54, "r²SCAN+rVV10": 1.64, "rev-vdW-DF2": 1.57}, {"member": "Sb_ad", "HSE06": 1.73, "r²SCAN+rVV10": 1.81, "rev-vdW-DF2": 1.82}, {"member": "Hf_ad", "note": "In HSE06 the neutral adatom has moved one of the sheet's atoms 1.4 Å off its site, so this isn't a plain adatom's value. At the charge 0 the same atoms were 3.4 eV lower as another defect, in HSE06, which isn't counted. The defect bends or strains the whole cell, so its energies depend on the cell's size, and a substrate would change them.", "HSE06": 3.02, "r²SCAN+rVV10": 3.23}, {"member": "Pt_ad", "note": "Its reservoir is a metal that HSE06 suits poorly.", "HSE06": 0.73, "r²SCAN+rVV10": 1.21, "rev-vdW-DF2": 1.06}, {"member": "Au_ad", "HSE06": 1.67, "r²SCAN+rVV10": 1.91, "rev-vdW-DF2": 1.77}, {"member": "Bi_ad", "HSE06": 1.79, "r²SCAN+rVV10": 1.88, "rev-vdW-DF2": 1.9}]}, {"quantity": "the (+1/0) level, in eV above the middle of each method's own gap"}, {"quantity": "the (0/-1) level, in eV above the middle of each method's own gap"}]}